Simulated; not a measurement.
{"formula": "NiO2", "space_group": "P6_3/mmc", "property": "band gap", "method": {"name": "HSE06, without phonons or spin–orbit coupling, but for the values that name the coupling", "program": "dft", "known_error": "In our tests on eight compounds of Cr, Fe, Co or Ni without moments, HSE06's gap was always wider than the measured one, by 0.5 to 2.3 eV, about as much as it lay above plain r²SCAN's."}, "notes": ["If this gap lies between the filled and the empty d levels of Ni, HSE06 may overstate it, since in pyrite it sets such levels over 1 eV farther apart than GW does (Zhang and Jiang, 2021, Front. Chem. 9, 747972).", "HSE06's band edges were sought on its k-mesh, at points where the ground state's bands lie at or near their edges, and where its own levels pointed to a narrower gap. So a place that symmetry doesn't fix is usually taken from those bands, and is only rough.", "Coordinates of k are in the reciprocal axes of the conventional cell."], "caution": "The crystal's structure or ground state is in some doubt; see the notes after the results.", "structure": {"cell": {"a": 2.764, "c": 9.644}, "sites": [["Ni", "2a", 0, 0, 0], ["O", "4f", "1/3", "2/3", 0.0982]], "relaxed_in": "r²SCAN+U+rVV10 (U = 2.4 eV on Ni)", "starting_structure": "a calculated one from the Alexandria database"}, "values": {"band_gap_eV": 2.71, "gap_type": "indirect", "valence_top_at": "near k = (0.13, 0.12, 0)", "conduction_bottom_at": "near k = (0.28, 0, 0)", "least_direct_gap_eV": 2.83, "least_direct_gap_at": "near k = (0.25, 0, 0)", "band_gap_with_spin_orbit_eV": 2.71}, "ground_state": {"method": "r²SCAN+U+rVV10", "program": "dft", "energy_above_hull_meV_per_atom": 174, "band_gap_eV": 1.69, "magnetic_order": "none"}, "notes_on_the_results": {"notes": ["Spin–orbit coupling doesn't change the gap in r²SCAN on this structure, and so is taken not to change HSE06's.", "The remaining notes are on the crystal's structure and ground state.", "Another structure of this formula, one from the Materials Project in space group R-3m, lies 18 meV per atom below the crystal."]}, "run_times": {"this_property": ["HSE06 single point with band energies (6 atoms, 192 k-points, bands at 6 k-points): 11 s on 16 vCPUs (AMD EPYC).", "r²SCAN single point, 2 runs (6 atoms): 4 s (192 k-points) and 7 s (784 k-points) on 4 vCPUs (AMD EPYC).", "r²SCAN single point with band energies, 2 runs (6 atoms, 192 k-points): 5 s (bands at 21 k-points) and 7 s (bands at 103 k-points) on 4 vCPUs (AMD EPYC).", "r²SCAN+SOC single point with band energies (6 atoms, 192 k-points, with a search for the band edges over many further k-points): 5 s on 16 vCPUs (AMD EPYC).", "Together these used 5.8 vCPU-minutes.", "Of these, the runs added for a hybrid functional (methods run: HSE06) used 2.9 vCPU-minutes.", "Of these, the runs added for a study of the band edges with spin–orbit coupling (methods run: r²SCAN, r²SCAN+SOC) used 2.9 vCPU-minutes.", "A calculation may also rest on runs that weren't added for it."]}}